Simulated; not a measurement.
{"formula": "MnHfCl6", "space_group": "R-3", "property": "relaxed structure and formation energy", "method": {"name": "r²SCAN+U+rVV10 (U = 1.7 eV on Mn)", "program": "dft", "known_error": "On oxides and halides with a U in our tests, it missed measured formation enthalpies by 0.03 eV per atom and volumes by 2% on average. Its competing phases and elements may have used any of our builds. Put on one zero, their energies agreed within 0.13 meV per atom in nine of ten, but about one magnetic run in fifty ended in another state."}, "notes": ["A learned potential took the relaxation's first steps, and DFT finished it. No distortion of lower symmetry was looked for, except any that an order of spins or orbitals brings, so the crystal may be unstable against one.", "The values with spin–orbit coupling rest on a further run, with no atom moved and the spins started along c. All the others leave it out.", "The hull is built from a list of measured and predicted phases of these elements, in the same method. Most of those were relaxed by a learned potential and then loosely by DFT, which in a few left the potential's cell as it was.", "The energies of the metals with a U, and of O₂, F₂ and Cl₂, each have a shift that is fitted to measured formation enthalpies.", "The formation energy is relative to Mn's fitted energy, hcp Hf and Cl₂'s fitted energy.", "Its gap is called direct or indirect in the zone of the magnetic cell, which is twice as large as the crystal's primitive cell and folds its bands.", "In our tests on five chlorides and bromides, the gap in r²SCAN with a U was up to 1.5 eV too narrow.", "r²SCAN+U+rVV10 can choose the wrong magnetic order, or give one to a crystal that really has none."], "structure": {"cell": {"a": 6.195, "c": 17.097}, "sites": [["Mn", "3a", 0, 0, 0], ["Hf", "3b", 0, 0, 0.5], ["Cl", "18f", 0.0083, 0.3429, 0.2489]], "relaxed_in": "r²SCAN+U+rVV10 (U = 1.7 eV on Mn)", "before_relaxation": {"source": "a calculated one from the Alexandria database", "space_group": "R-3", "cell": {"a": 6.403, "c": 17.179}, "sites": [["Mn", "3a", 0, 0, 0], ["Hf", "3b", 0, 0, 0.5], ["Cl", "18f", 0.0072, 0.363, 0.2489]]}}, "values": {"formation_energy_eV_per_atom": -1.9, "energy_above_hull_meV_per_atom": 28, "band_gap_eV": 3.66, "gap_is_direct": true, "least_direct_gap_eV": 3.66, "density_g_per_cm3": 3.91, "volume_Å3_per_atom": 23.67, "magnetic_order": "antiferromagnetic", "kind_of_order_is_decided_in_this_method": true, "net_moment_μB_per_formula_unit": 0.0, "formation_energy_with_spin_orbit_eV_per_atom": -1.899, "band_gap_with_spin_orbit_eV": 3.62, "dimensions_of_bonding": 3, "is_polar": false, "nearest_neighbours_Å": {"Hf–Cl": 2.45, "Mn–Cl": 2.54}, "neighbours": {"Mn": "6 Cl at 2.54 Å [MnCl₆ octahedron]", "Hf": "6 Cl at 2.45 Å [HfCl₆ octahedron]", "Cl": "1 Hf at 2.45 Å and 1 Mn at 2.54 Å (Hf–Cl–Mn 133°)"}, "lowest_mixture_of_other_formulas": [{"formula": "HfCl4", "space_group": "P2/c", "share_of_atoms": 0.625, "formation_energy_eV_per_atom": -2.079, "structure_is_from": "the Materials Project"}, {"formula": "MnCl2", "space_group": "R-3m", "share_of_atoms": 0.375, "formation_energy_eV_per_atom": -1.635, "structure_is_from": "the Materials Project"}], "energy_above_that_mixture_meV_per_atom": 12}, "notes_on_the_results": {"notes": ["Through its 6 Cl, Mn shares corners with 6 Hf. Through its 6 Cl, Hf shares corners with 6 Mn.", "The crystal lies 28 meV per atom above another structure of this formula, one built by analogy with a form of FeHfCl₆, in space group P-31c. That structure has a formation energy of −1.929 eV per atom and 25.5 Å³ per atom, and is listed with 16 atoms in its primitive cell. On its own mesh of k-points, that structure's gap is 3.5 eV in r²SCAN+U+rVV10 (a full calculation may find another magnetic order, and a gap that differs by about 1 eV).", "Occupations of the d shells' natural orbitals, out of 1 for each spin, with U = 1.7 eV on Mn: Mn, majority 1.00 × 3, 0.99 × 2 and minority 0.09 × 2, 0.03, 0.02 × 2."]}, "run_times": {"relaxation_and_ground_state": ["The learned potential PET-OMat, first guess at the structure, which DFT may not use (8 atoms): 9 s on 4 vCPUs (AMD EPYC).", "r²SCAN+U+rVV10 single point, 3 runs (spin-polarised): from 12 s (8 atoms, 4×4×4 k-mesh, light settings) to 14 s (8 atoms, 4×4×4 k-mesh) on 4 vCPUs (Intel Xeon), summing to 39 s.", "r²SCAN+U+rVV10 single point, 4 runs (spin-polarised): from 7 s (16 atoms, 32 k-points, light settings) to 15 s (16 atoms, 108 k-points) on 16 vCPUs, summing to 40 s.", "r²SCAN+U+rVV10 relaxation (8 atoms, 4×4×4 k-mesh, spin-polarised, 6 steps): 15 s on 16 vCPUs (Intel Xeon).", "r²SCAN+U+rVV10 single point with band energies, 4 runs (16 atoms, spin-polarised): from 9 s (25 k-points, bands at 9 k-points) to 27 s (108 k-points, bands at 52 k-points) on 16 vCPUs, summing to 80 s.", "r²SCAN+U+rVV10+SOC single point with band energies (16 atoms, 25 k-points, bands at 9 k-points): 27 s on 16 vCPUs (Intel Xeon).", "Together these used 46 vCPU-minutes."]}}